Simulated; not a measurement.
{"formula": "LaNiO2(O2)", "space_group": "P-1", "property": "relaxed structure and formation energy", "method": {"name": "r²SCAN+U (U = 2.4 eV on Ni)", "program": "dft", "known_error": "On oxides and halides with a U in our tests, it missed measured formation enthalpies by 0.03 eV per atom and volumes by 1% on average. Its competing phases and elements may have used any of our builds. Put on one zero, their energies agreed within 0.13 meV per atom in nine of ten, but about one magnetic run in fifty ended in another state."}, "notes": ["A learned potential took the relaxation's first steps, and DFT finished it. No distortion of lower symmetry was looked for, except any that an order of spins or orbitals brings, so the crystal may be unstable against one.", "The hull is built from a list of measured and predicted phases of these elements, in the same method. Most of those were relaxed by a learned potential and then loosely by DFT, which in a few left the potential's cell as it was.", "The energies of the metals with a U, and of O₂, F₂ and Cl₂, each have a shift that is fitted to measured formation enthalpies.", "A label such as O1 counts that element's sites, in the structure's order.", "The formation energy is relative to double hcp La, Ni's fitted energy and O₂'s fitted energy.", "Our list of phases has no other structure of this formula, so none was compared.", "Its gap is called direct or indirect in the zone of the magnetic cell, which is twice as large as the crystal's primitive cell and folds its bands.", "In our tests on oxides, the gap in r²SCAN with a U missed measured ones by 0.5 eV on average, and was about as often too wide as too narrow.", "r²SCAN+U can choose the wrong magnetic order, or give one to a crystal that really has none."], "caution": "Some of these results are doubtful; see the notes after them.", "values": {"formation_energy_eV_per_atom": -1.896, "energy_above_hull_meV_per_atom": 169, "band_gap_eV": 1.08, "gap_is_direct": false, "least_direct_gap_eV": 1.43, "density_g_per_cm3": 5.62, "volume_Å3_per_atom": 12.89, "magnetic_order": "antiferromagnetic", "kind_of_order_is_decided_in_this_method": true, "net_moment_μB_per_formula_unit": 0.0, "dimensions_of_bonding": 3, "is_polar": false, "nearest_neighbours_Å": {"O–O": 1.45, "Ni–O": 1.8, "La–O": 2.47}, "neighbours": {"La": "8 O at 2.47 to 2.62 Å [LaO₈ cube; 2 more O at 3.26 Å]", "Ni": "4 O (2 at 1.80 and 2 at 1.86 Å) [NiO₄ square]", "O1": "1 O at 1.45 Å, 1 Ni at 1.86 Å (O–O–Ni 100°) and 1 La at 2.62 Å", "O2": "1 Ni at 1.80 Å and 3 La (1 at 2.47, 1 at 2.52 and 1 at 2.57 Å)"}, "shortest_distances_of_other_pairs_Å": {"La–Ni": 3.5, "La–La": 3.98, "Ni–Ni": 3.98}, "lowest_mixture_of_other_formulas": [{"formula": "LaNiO3", "space_group": "R-3c", "share_of_atoms": 0.833, "formation_energy_eV_per_atom": -2.478, "structure_is_from": "the Materials Project"}, {"formula": "O2", "share_of_atoms": 0.167}], "energy_above_that_mixture_meV_per_atom": 169}, "structure": {"cell": {"a": 3.977, "b": 4.021, "c": 5.732, "alpha": 72.42, "beta": 74.47, "gamma": 63.64}, "sites": [["La", "1a", 0, 0, 0], ["Ni", "1h", 0.5, 0.5, 0.5], ["O", "2i", 0.0032, 0.1676, 0.5211], ["O", "2i", 0.382, 0.3886, 0.8322]], "relaxed_in": "r²SCAN+U (U = 2.4 eV on Ni)", "before_relaxation": {"source": "a calculated one from the Alexandria database", "space_group": "P-1", "cell": {"a": 3.965, "b": 4.03, "c": 5.832, "alpha": 72.23, "beta": 75.06, "gamma": 64.14}, "sites": [["La", "1a", 0, 0, 0], ["Ni", "1h", 0.5, 0.5, 0.5], ["O", "2i", 0.0019, 0.1627, 0.5298], ["O", "2i", 0.3782, 0.3925, 0.8318]]}}, "notes_on_the_results": {"notes": ["Through its 8 O, La shares edges with 6 La and 2 Ni, and corners with 4 Ni. Through its 4 O, Ni shares edges with 2 La, and corners with 4 La.", "Occupations of the d shells' natural orbitals, out of 1 for each spin, with U = 2.4 eV on Ni: Ni, majority 1.00 × 2, 0.99, 0.97, 0.61 and minority 1.00, 0.99, 0.97, 0.43, 0.21.", "The electrons with a U may settle in several states, and this is the lowest that a search found in this cell."]}, "run_times": {"relaxation_and_ground_state": ["The learned potential PET-OMat, first guess at the structure, which DFT may not use (6 atoms): 7 s on 4 vCPUs (Intel Xeon).", "r²SCAN+U single point, 9 runs: from 6 s (12 atoms, 36 k-points, spin-polarised, light settings) to 34 s (6 atoms, 600 k-points, spin-polarised) on 4 vCPUs, summing to 2.8 min.", "r²SCAN+U single point, 2 runs (6 atoms, 120 k-points, spin-polarised): 3 s each on one H100 GPU.", "r²SCAN+U single point, 9 runs (spin-polarised): from 5 s (6 atoms, 120 k-points) to 21 s (12 atoms, 128 k-points, light settings) on 16 vCPUs, summing to 1.7 min.", "r²SCAN+U search for the lowest filling of the orbitals, 3 runs (spin-polarised, light settings): from 14 s (12 atoms, 24 k-points) to 54 s (6 atoms, 32 k-points) on 4 vCPUs, summing to 83 s.", "r²SCAN+U relaxation (6 atoms, 256 k-points, spin-polarised, 9 steps): 32 s on 4 vCPUs (AMD EPYC 9R45).", "r²SCAN+U single point, 6 runs (spin-polarised, light settings): from 7 s (6 atoms, 320 k-points) to 13 s (12 atoms, 160 k-points) on 16 vCPUs (AMD EPYC), summing to 59 s.", "r²SCAN+U single point with band energies (12 atoms, 270 k-points, bands at 239 k-points, spin-polarised): 4 s on one H100 GPU.", "r²SCAN+U single point with band energies, 2 runs (12 atoms, 270 k-points, spin-polarised): 14 s (bands at 30 k-points) and 18 s (bands at 45 k-points) on 16 vCPUs (AMD EPYC).", "Together these used 70 vCPU-minutes and 10 s of an H100."]}}